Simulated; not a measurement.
{"formula": "InBrF", "space_group": "C2/m", "property": "effective masses", "method": {"name": "r²SCAN+rVV10 without spin–orbit coupling or phonons, as the bare bands' conductivity masses, averaged over each edge's carriers at 300 K", "program": "The DFT code and BoltzTraP2 26.3.1", "known_error": "In our tests against HSE06 with spin–orbit coupling, r²SCAN's mean masses were 8% off for the electrons of 12 semiconductors and 13% off for the holes of nine, which were mostly too light."}, "notes": ["The layers lie in the ab plane.", "A carrier's mass is the harmonic mean over directions.", "The distance to the next band is the least at one k-point, among the states within 0.1 eV of the edge.", "Coordinates of k are in the reciprocal axes of the conventional cell.", "The remaining notes are on the crystal's structure and ground state.", "The gap of a halide in r²SCAN+rVV10 is typically 25 to 35% too narrow, by our tests."], "structure": {"cell": {"a": 10.328, "b": 3.818, "c": 9.088, "beta": 121.88}, "sites": [["In", "4i", 0.156, 0, 0.0921], ["Br", "4i", 0.2173, 0, 0.6633], ["F", "4i", 0.3508, 0, 0.0715]], "relaxed_in": "r²SCAN+rVV10", "starting_structure": "a calculated one from the Alexandria database"}, "values": {"electron_mass_mₑ": 0.68, "electron_masses_by_direction_mₑ": {"along b": 0.46, "at 2° from [10−1]": 0.55, "at 10° from [101]": 2.6}, "electron_mass_within_layers_mₑ": 0.53, "electron_density_of_states_mass_mₑ": 0.86, "effective_density_of_conduction_states_at_300_K_per_cm3": 2e+19, "conduction_bottom_at": "zone-boundary point k = (1, 0, 0)", "distance_to_the_next_conduction_band_eV": 1.67, "hole_mass_mₑ": 1.3, "hole_masses_by_direction_mₑ": {"at 2° from [101]": 0.53, "at 7° from [10−1]": 3.2, "along b": 5.6}, "hole_mass_within_layers_mₑ": 2.0, "hole_density_of_states_mass_mₑ": 2.5, "effective_density_of_valence_states_at_300_K_per_cm3": 1e+20, "valence_top_at": "zone-boundary point k = (1, 0, −0.5)", "distance_to_the_next_valence_band_eV": 0.99}, "ground_state": {"method": "r²SCAN+rVV10", "program": "dft", "energy_above_hull_meV_per_atom": 9, "magnetic_order": "none"}, "run_times": {"this_property": ["r²SCAN+rVV10 single point with band energies (6 atoms, 72 k-points, bands at 112 k-points): 11 s on 4 vCPUs (AMD EPYC).", "r²SCAN+rVV10 single point with band energies, 4 runs (6 atoms, 72 k-points): from 4 s to 7 s (both of those: bands at 320 k-points) on 16 vCPUs (AMD EPYC), summing to 22 s.", "BoltzTraP2, band interpolation and Boltzmann transport (6 atoms, 2 bands, 637 irreducible k-points): 8 s on 4 vCPUs (AMD EPYC).", "Together these used 7.1 vCPU-minutes."]}}